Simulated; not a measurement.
{"formula": "La2Mg3Pd2", "space_group": "C2/m", "property": "electric field gradients and quadrupole couplings", "method": {"name": "r²SCAN", "program": "our DFT code", "known_error": "In our tests on 74 crystals, 83 quadrupole couplings of various elements lay typically 10% from the measured ones, and within 25% four times in five, though small ones can be far off."}, "notes": ["The gradients are for atoms at rest. Vzz is the tensor's principal value of largest size. A coupling is the size of eQVzz/h, for the isotope's tabulated quadrupole moment Q (Stone, IAEA, INDC(NDS)-0833, 2021). A site's number counts its element's sites in the structure's order.", "The gradient at Pd is what is left of large parts that cancel. In our repeats of gradients over 0.3 × 10²¹ V/m² that passed our other checks, our DFT code's and VASP's sizes differed by over a quarter at 3 of 36 sites of Pd and 12 of 55 of Pt."], "caution": "Some of these results are doubtful; see the notes after them.", "structure": {"cell": {"a": 10.559, "b": 4.372, "c": 7.905, "beta": 113.47}, "sites": [["La", "4i", 0.3585, 0, 0.2208], ["Mg", "2a", 0, 0, 0], ["Mg", "4i", 0.1371, 0, 0.4377], ["Pd", "4i", 0.3581, 0, 0.7914]], "relaxed_in": "r²SCAN", "starting_structure": "a calculated one from the Alexandria database"}, "values": {"sites": {"La": {"Vzz_1e21_V_per_m2": 4.05, "asymmetry": 0.99, "isotope": "139La", "quadrupole_coupling_size_MHz": 20.2, "highest_NQR_line_MHz": 3.87}, "Mg1": {"Vzz_1e21_V_per_m2": 2.05, "asymmetry": 0.15, "isotope": "25Mg", "quadrupole_coupling_size_MHz": 9.88, "highest_NQR_line_MHz": 2.95}, "Mg2": {"Vzz_1e21_V_per_m2": -0.7, "asymmetry": 0.51, "isotope": "25Mg", "quadrupole_coupling_size_MHz": 3.38, "highest_NQR_line_MHz": 0.971}, "Pd": {"Vzz_1e21_V_per_m2": 10.2, "asymmetry": 0.69, "isotope": "105Pd", "quadrupole_coupling_size_MHz": 163, "highest_NQR_line_MHz": 45.4}}}, "ground_state": {"method": "r²SCAN", "program": "our DFT code", "energy_above_hull_meV_per_atom": 29, "magnetic_order": "none"}, "notes_on_the_results": {"notes": ["At Mg1, Mg2 and Pd, a coarser mesh of k-points may change the gradient by up to a quarter, or by 0.04 × 10²¹ V/m² where it is small.", "Where the asymmetry is near 1, Vzz's sign and axis say little."]}, "run_times": {"this_property": ["Our DFT code, r²SCAN single point with electric field gradients, 2 runs (7 atoms): 15 s (1,152 k-points) and 32 s (2,673 k-points) on 16 vCPUs (AMD EPYC)."]}}